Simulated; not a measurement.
{"formula": "Na2YPaTe4", "space_group": "P2/m", "property": "altermagnetism and spin splitting", "method": {"name": "r²SCAN+rVV10", "program": "dft", "known_error": "Its classing of a given order agreed with a second analysis for all 137 antiferromagnets in our tests, so it is as sure as the calculated order and structure."}, "notes": ["These values belong to the calculated collinear order, which may well not be the real one, and another order would have others.", "The values leave out spin–orbit coupling.", "The remaining notes are on the crystal's structure and ground state.", "Few compounds of Pa have been made, so a missing competing phase is likelier than usual.", "A partly filled 5f shell has several states in r²SCAN, and a calculation can end in one that is up to 0.1 eV per atom above the lowest, with another gap and another ranking of the magnetic orders. In our tests, r²SCAN's volumes for metals with moments on uranium, plutonium or americium ran from 6% too small to 15% too large.", "DFT can miss strong correlation in the 5f bands of protactinium, so the real states at the Fermi level may be quite different.", "r²SCAN+rVV10 can give a metal moments that are too large, or that the real one lacks, and can choose the wrong order."], "caution": "The crystal's structure or ground state is in some doubt; see the notes after the results.", "structure": {"cell": {"a": 7.674, "b": 4.342, "c": 7.917, "beta": 108.14}, "sites": [["Na", "1a", 0, 0, 0], ["Na", "1e", 0.5, 0.5, 0], ["Y", "1f", 0, 0.5, 0.5], ["Pa", "1g", 0.5, 0, 0.5], ["Te", "2m", 0.2425, 0, 0.7384], ["Te", "2n", 0.2475, 0.5, 0.2572]], "relaxed_in": "r²SCAN+rVV10", "starting_structure": "a calculated one from the Alexandria database"}, "values": {"is_altermagnet": false, "largest_spin_moment_within_a_sphere_μB": 1.43}, "ground_state": {"method": "r²SCAN+rVV10", "program": "dft", "energy_above_hull_meV_per_atom": 23, "magnetic_order": "antiferromagnetic"}, "notes_on_the_results": {"notes": ["In the calculated order, spins are parallel out to 7.67 Å, and opposed in all of the Pa–Pa pairs at 7.92 Å and in none at 8.68 Å. The real crystal's pattern can be another.", "It isn't an altermagnet, since a translation takes one spin's atoms to the other's, which makes the two spins' bands the same at every k-point. None of the orders that were searched is one.", "The remaining notes are on the crystal's structure and ground state.", "The moments on protactinium are the spins alone, without the orbital moment, which opposes the spin and is usually as large or larger. The real moments on protactinium, and their order, may be quite different, and in many such metals they vanish.", "Spin–orbit coupling takes the ground state's density of states at the Fermi level from 0.25 to 0.32 per eV per atom."]}}